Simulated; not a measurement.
{"formula": "K2CoP4O12", "space_group": "Cc", "property": "refractive index and optical absorption", "method": {"name": "r²SCAN+U by independent particles, moved to HSE06's gap, without excitons, local fields, phonons or spin–orbit coupling", "program": "dft", "known_error": "We have no test on magnets, and in our tests on 54 other crystals with direct gaps over 1.2 eV, it missed the refractive index measured below the gap by 3% on average."}, "notes": ["In a magnet one shift for all transitions is crude, and those within an ion's own shell, which colour many such crystals, are missing.", "The onsets share the error of HSE06's gap. In our tests on 44 magnetic insulators of 3d metals, HSE06 missed the measured gap, mostly an edge of absorption, by 0.7 eV on average, and was usually too wide.", "The remaining notes are on the crystal's structure and ground state.", "In our tests on oxides, the gap in r²SCAN with a U missed measured ones by 0.5 eV on average, and was about as often too wide as too narrow.", "r²SCAN+U can choose the wrong magnetic order, or give one to a crystal that really has none."], "caution": "The crystal's structure or ground state is in some doubt; see the notes after the results.", "structure": {"cell": {"a": 11.153, "b": 12.596, "c": 7.635, "beta": 103.28}, "sites": [["K", "4a", 0, 0.1259, 0], ["K", "4a", 0.2036, 0.3653, 0.8429], ["Co", "4a", 0.371, 0.1545, 0.1748], ["P", "4a", 0.0344, 0.1597, 0.4956], ["P", "4a", 0.1892, 0.3108, 0.3463], ["P", "4a", 0.2626, 0.0752, 0.7612], ["P", "4a", 0.4814, 0.0782, 0.6055], ["O", "4a", 0.0041, 0.2364, 0.6284], ["O", "4a", 0.0867, 0.2204, 0.3428], ["O", "4a", 0.1038, 0.4098, 0.2634], ["O", "4a", 0.1508, 0.0902, 0.5912], ["O", "4a", 0.2433, 0.1437, 0.9122], ["O", "4a", 0.2568, 0.3396, 0.5294], ["O", "4a", 0.2608, 0.2796, 0.2105], ["O", "4a", 0.2747, 0.0421, 0.2838], ["O", "4a", 0.3762, 0.125, 0.6943], ["O", "4a", 0.4412, 0.4164, 0.8989], ["O", "4a", 0.4694, 0.0387, 0.0789], ["O", "4a", 0.4905, 0.1504, 0.4536]], "relaxed_in": "r²SCAN+U (U = 2.3 eV on Co)", "starting_structure": "a calculated one from the Materials Project"}, "values": {"refractive_index_at_long_wavelengths": 1.57, "electronic_permittivity": 2.47, "refractive_index_at_589_nm": 1.58, "refractive_index_at_589_nm_by_polarisation": {"nearly perpendicular to the bc plane": 1.57, "at 6° from c": 1.59, "along b": 1.59}, "birefringence_at_long_wavelengths": 0.018, "birefringence_at_589_nm": 0.019, "abbe_number": 76, "onset_of_direct_absorption_at_1_per_μm_eV": 6.24, "onset_above_band_gap_eV": 1.24, "onset_of_direct_absorption_at_10_per_μm_eV": 7.83, "direct_absorption_at_589_nm_per_μm": 0, "efficiency_of_an_ideal_solar_cell_0.5_μm_thick_by_direct_absorption_percent": 0.0}, "ground_state": {"method": "r²SCAN+U", "program": "dft", "energy_above_hull_meV_per_atom": 5, "magnetic_order": "ferromagnetic", "kind_of_order_is_decided_in_this_method": false}, "notes_on_the_results": {"notes": ["Every transition is moved up by 1.12 eV, which makes the least direct gap 5.00 eV, as in HSE06. That is also its band gap.", "The transition across r²SCAN+U's least direct gap, at Γ, is forbidden or nearly so: its Kane energy 2|p|²/m is under 0.01 eV. No transition at that point up to 3.0 eV higher has a mean Kane energy of 1 eV.", "Direct absorption that is under 1 per μm, but can still matter in a thick piece, begins at the least direct gap of 5.00 eV.", "Some polarisation reaches 1 per μm at 6.23 eV, and at 6.81 eV all of them do, a spread of 0.58 eV. The first polarisation lies at 23° from a and the last at 37° from a, 60° apart. In between, the strongest absorption falls back to 1.3 per μm, at 6.62 eV.", "Up to 12 eV, the mean ε₂, smoothed, has a peak of 3.1 at 11.2 eV.", "The remaining notes are on the crystal's structure and ground state.", "The magnetic order is undecided, since the lowest states are too close to rank with confidence.", "The gap depends on the order: in r²SCAN+U and on the same k-points, another state, with opposed spins and no net moment, has a gap that is 0.10 eV wider."]}, "run_times": {"this_property": ["HSE06 single point with band energies (38 atoms, 12 k-points, bands at 3 k-points, spin-polarised): 2.8 min on 16 vCPUs (AMD EPYC).", "r²SCAN+U single point with independent-particle optics, 2 runs (38 atoms, 80 k-points, spin-polarised): 5.0 min (1 k-point for the optics, 75 empty bands) and 31 min (122 empty bands) on 16 vCPUs (AMD EPYC).", "Together these used 10 vCPU-hours."]}}